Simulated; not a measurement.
{"formula": "Y3Co3Si7", "space_group": "Amm2", "property": "orbital make-up of the electronic states", "method": {"name": "r²SCAN, with Löwdin's projections of the states", "program": "our DFT code", "known_error": "In our tests on 61 crystals, our DFT code and VASP agreed within 0.05 eV on a centre and 1 point on a share nine times in ten, but another choice of orbitals often changes a share by 10 to 60% of itself, and typically moves a centre by 0.1 eV, or by 0.3 for an early metal's d and 0.7 for a metal's p."}, "notes": ["Our DFT code projects the states on free atoms' orbitals, made orthogonal by Löwdin's method, and our own script averages over energy, so counts and shares are approximate.", "A shell's centre is the mean energy of the middle 80% of its filled states, over all its element's atoms, and its marks are the means around their 10% and 90% points. Its count includes its share of the bonds, so a formally empty shell has one too.", "Energies are from the Fermi level, and states are counted down to −12 eV, or −17 for Y 4d and Si 3p. A shell may have gaps between its marks, so its centre is a mean and needn't be a level. Weight in a distant band can pull a mark far out, and the centre too.", "Densities of states are of both spins, and are converged to about 5%, except beside narrow peaks and in dips. Those at the Fermi level are averaged over about 0.1 eV, so beside a steep edge they take in its tail.", "The rest of the states lies in shells that aren't named, such as most elements' outer s, or in no orbital, as between the atoms. Most metals' empty p shells aren't projected on, so their neighbours' counts and shares take in part of that weight.", "The d shell of Y is wide enough to take in part of the neighbours' states, so its weight in the filled states and at the Fermi level can be too high.", "The remaining notes are on the crystal's structure and ground state.", "r²SCAN puts the magnetic metals Cr, Fe and Co too low in energy beside many of their compounds, so one that has been made can seem unstable, most of all where that element is among its competing phases."], "structure": {"cell": {"a": 4.023, "b": 3.981, "c": 25.696}, "sites": [["Y", "2a", 0, 0, 0], ["Y", "2a", 0, 0, 0.3686], ["Y", "2b", 0.5, 0, 0.6833], ["Co", "2a", 0, 0, 0.1323], ["Co", "2b", 0.5, 0, 0.5453], ["Co", "2b", 0.5, 0, 0.8165], ["Si", "2a", 0, 0, 0.2156], ["Si", "2a", 0, 0, 0.5895], ["Si", "2a", 0, 0, 0.7774], ["Si", "2b", 0.5, 0, 0.0897], ["Si", "2b", 0.5, 0, 0.2771], ["Si", "2b", 0.5, 0, 0.4594], ["Si", "2b", 0.5, 0, 0.9046]], "relaxed_in": "r²SCAN", "starting_structure": "a calculated one, made by putting other elements into a structure from the Materials Project or the Crystallography Open Database and relaxing it with the learned potential PET-OMat"}, "values": {"filled_shells": {"Y 4d": {"electrons_per_atom": 2.3, "centre_eV": -3.05, "lower_mark_eV": -8.4, "upper_mark_eV": -0.5}, "Co 3d": {"electrons_per_atom": 8.1, "centre_eV": -1.94, "lower_mark_eV": -3.9, "upper_mark_eV": -0.7}, "Si 3p": {"electrons_per_atom": 2.8, "centre_eV": -3.89, "lower_mark_eV": -8.2, "upper_mark_eV": -1.2}}, "states_at_the_fermi_level_per_eV_per_atom": 0.43, "mean_states_per_eV_per_atom_in_ranges_from_the_fermi_level": {"−1.5 to 0 eV": 0.78, "−0.3 to 0 eV": 0.42, "0 to 0.3 eV": 0.42, "0 to 1.5 eV": 0.31}, "shares_at_the_fermi_level_percent": {"Co 3d": 36, "Si 3p": 26, "Y 4d": 25, "the rest": 13}, "states_at_the_fermi_level_per_eV_per_atom_of_its_element": {"Y 4d": 0.47, "Co 3d": 0.68, "Si 3p": 0.21}}, "ground_state": {"method": "r²SCAN", "program": "our DFT code", "energy_above_hull_meV_per_atom": 10, "magnetic_order": "none"}, "notes_on_the_results": {"notes": ["Within 1.5 eV of the Fermi level the density of states, per eV and atom and averaged over about 0.1 eV, is highest (1.26) at −1.30 eV. It stays above half of that from −2.38 to −0.48 eV, which reaches beyond those 1.5 eV. Within 1.5 eV of the Fermi level it is lowest (0.22) at +0.95 eV."]}, "run_times": {"this_property": ["Our DFT code, r²SCAN single point with density of states (13 atoms, 9×9×9 k-mesh, 4,624-point k-mesh for the density of states): 2.6 min on 16 vCPUs (AMD EPYC)."]}}